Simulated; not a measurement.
{"title": "SiCl₂ leaving (*Si)SiCl₃, on Si(100)-(2×1), with one Cl on each dimer atom (after 2 Cl₂)", "sort": "elimination of a divalent product", "process": "chemical etching, by neutral molecules or atoms in a vacuum, with no ions, light or solvent", "equation": "(*Si)SiCl₃ → *SiCl + SiCl₂(g)", "notation": "A star marks an atom that is bound to the rest of the solid, a dot a dangling bond, and (g) one molecule or atom in the gas.", "surface": "Si(100)-(2×1), with one Cl on each dimer atom. The surface had already been through (*Si)₂(*SiCl)SiCl + Cl₂(g) → (*Si)₂SiCl₂ + *SiCl₂. Then came (*Si)₂SiCl₂ + Cl₂(g) → (*Si)SiCl₃ + *SiCl. Each earlier step gave the lowest such product that a search found, whatever its barrier.", "series": [{"series": "A surface atom hands back one end group and leaves with two (the surface: Si(100)-(2×1), with one Cl on each dimer atom; the site: 1; the atom's end groups: Cl₃; the atom's bonds to the solid: 1; the earlier steps: 2 × Cl₂; the group that moves: Cl)", "what_changes": "the reacting element", "here": "Si"}, {"series": "A surface atom hands back one end group and leaves with two (the surface: Si(100)-(2×1), with one Cl on each dimer atom; the site: 1; the atom's end groups: Cl₃; the atom's bonds to the solid: 1; the earlier steps: 2 × Cl₂; the group that moves: Cl)", "what_changes": "the atom's replaced neighbours", "here": "none"}, {"series": "A surface atom hands back one end group and leaves with two (the atom's end groups: Cl₃; the atom's bonds to the solid: 1; the earlier steps: 2 × Cl₂; the group that moves: Cl)", "what_changes": "the surface and its site", "here": "Si(100)-(2×1), with one Cl on each dimer atom; site 1; (*Si)SiCl₃"}, {"series": "A surface atom hands back one end group and leaves with two (the surface: Si(100)-(2×1), with one X on each dimer atom; the site: 1; the atom's end groups: X₃; the atom's bonds to the solid: 1; the earlier steps: 2 × X₂; the group that moves: X)", "what_changes": "the halogen X", "here": "Cl"}], "method": {"slab": "The slab was cut from the bulk crystal, with 7 atomic layers and an H-capped back. The lowest 2 layers and their H are held. For this record DFT relaxed all but the 32 held atoms of the slab's 84 (Si₅₆H₁₆Cl₁₂), in a periodic cell of 10.87 by 10.87 Å at 90° (1.18 nm²) that is 27.5 Å high.", "dft": "Plane-wave PAW DFT, with a cutoff of 510 eV (around which the plane waves fade out), a 2×2 mesh of k-points shifted from Γ by 0.5 and 0.5 of a step, Gaussian smearing of 0.01 eV and a dipole correction. Each gas is one molecule in a box, at the same cutoff. Structures were converged on r²SCAN+rVV10's own forces, to 0.03 eV/Å unless a doubt says otherwise, by our optimiser, in which a learned potential only chooses the next point. Each energy is then a single point with a search for lower electronic states, magnetic ones included. The values in HSE06-D3(BJ), rev-vdW-DF2, RPBE and ωB97M-V are such single points on r²SCAN+rVV10's structures, and not those methods' own minima or saddles. RPBE has no dispersion term, so can put a state that dispersion binds, as it does a large adsorbed molecule, far too high.", "search": "Paths were searched with the potential PET-MAD (PET-MAD-S 1.6, learned from r²SCAN without spin), with D3(BJ) added. From 3 choices of reacting atoms it relaxed 104 poses with the bonds half made, tried to climb from 10 of them to saddles, and drove the bonds from 10 other starts, and found 9 paths, repeats included. 3 of the lowest paths were then tried in DFT. The record gives the lowest, preferring those without side reactions. Each saddle has a negative curvature in DFT, and was followed down on both sides. A lower path, or another reaction altogether, may exist. Beside those counts, a second search from 29 new starts, with another learned potential, offered DFT two further paths. The lowest product was also sought by a second search, from new starts.", "clusters": "A value “on a cluster” is the slab's in ωB97M-V, plus the named method's less ωB97M-V's on H12Cl4Si8, which is cut from each structure around the reacting atoms, with H on its 12 cut bonds. A gas is its own cluster. Those runs are the DFT code's, all-electron and scalar-relativistic, with the functionals in x2c-TZVPPall with added diffuse functions, and with no counterpoise correction. CCSD(T) is on restricted Hartree–Fock orbitals, with a frozen core and frozen natural orbitals, in x2c-TZVPPall, and MP2 adds the step to x2c-QZVPPall with diffuse functions, without extrapolating. Whatever the cluster leaves out, such as most of a molecule's binding by dispersion, stays the hybrid's. As a test of the cut, the change from r²SCAN+rVV10 to ωB97M-V in the barrier differs by 0.07 eV between cluster and slab, or 8% of that value.", "zero_point_terms": "They are harmonic, from the vibrations of 8 atoms at and around the reacting bonds, with all the others held.", "warnings": "The optimiser's points go through the program's interface for dynamics, which can warn of a trajectory's energy whenever the search jumps to an unrelated structure. A real change of electronic state at a given structure shows against its single point, and is then listed as a doubt."}, "known_errors": ["Against seven measured activation energies of eliminations from silanes, halodisilanes and germanes in the gas, r²SCAN+rVV10 with zero-point terms was off by 0.18 eV on average (8%), and missed our mark on the changes between like reactions (0.28 eV off, or about 100% of their mean size). On those molecules ωB97M-V (7%) and CCSD(T) (5%) met our marks. Taking SiF₂, SiCl₂, GeCl₂ or GeBr₂ out of a whole dimer on a perfect (100) terrace needed about twice the energy that their measured desorption temperatures imply (2.1 eV or 93% more, for an assumed prefactor of 10¹⁴ per second), which missed our mark, so a real face probably loses them by another route.", "In a random 44 steps with a whole barrier, a harder search from another seed moved that by a mean 0.04 eV (3%), and lowered no highest saddle by over 0.05 eV, but in two it found only a barrier 0.3 or 0.5 eV (5 or 48%) higher. Of eight with a partial or stray path, it lowered one by 1.05 eV (75% of those barriers' mean). Of 11 with no barrier, it gave a saddle in one. ", "Energies are electronic ones, extrapolated to no smearing, with no zero-point, thermal or entropy terms and no spin–orbit coupling. They hold for this slab and coverage, and the slab's size wasn't varied for this case.", "A surface that earlier steps prepared may not be in its lowest form. ", "The earlier steps leave the group in a pit, where its neighbours' new atoms can press on it, and its leaving relieves that strain. "], "doubts": ["Some of these results are doubtful; see the notes after them."], "reacting_bonds": {"mechanism_searched": "The reacting Si atom hands Cl to the Si atom below it, and leaves.", "site_and_mechanism": "directly", "bonds_to_form": ["Si41–Cl83"], "bonds_to_break": ["Si49–Cl83", "Si49–Si41"]}, "outcome": "One saddle was found on the path.", "values": [{"quantity": "barrier", "definition": "The energy of the saddle less that of the surface before the step.", "eV": {"r²SCAN+rVV10": 0.91, "CCSD(T) on a cluster": 1.09, "HSE06-D3(BJ)": 0.9, "rev-vdW-DF2": 0.72, "RPBE": 0.67, "ωB97M-V": 0.94}, "agreement": "The slab's 4 methods with dispersion span 0.22 eV, or 24% of r²SCAN+rVV10's value.", "zero_point_term_to_add_eV": {"r²SCAN+rVV10": -0.03}}, {"quantity": "reverse barrier", "definition": "The energy of the saddle less that of the path's end.", "eV": {"r²SCAN+rVV10": 0.25, "CCSD(T) on a cluster": 0.37, "HSE06-D3(BJ)": 0.28, "rev-vdW-DF2": 0.3, "RPBE": 0.69, "ωB97M-V": 0.36}, "agreement": "The slab's 4 methods with dispersion span 0.11 eV, or 44% of r²SCAN+rVV10's value.", "zero_point_term_to_add_eV": {"r²SCAN+rVV10": 0.0}}, {"quantity": "largest rise", "definition": "Each method's own largest rise from one state to a later one, between the reactants and the products, among the states that it calculated. In r²SCAN+rVV10 it's from the surface before the step to the saddle.", "eV": {"r²SCAN+rVV10": 0.91, "CCSD(T) on a cluster": 1.09, "HSE06-D3(BJ)": 0.94, "rev-vdW-DF2": 0.72, "RPBE": 0.67, "ωB97M-V": 0.94}, "agreement": "The slab's 4 methods with dispersion span 0.22 eV, or 24% of r²SCAN+rVV10's value.", "zero_point_term_to_add_eV": {"r²SCAN+rVV10": -0.03}}, {"quantity": "reaction energy", "definition": "The energy of the products apart less that of the surface before the step. It's negative where the step releases energy. The surface after was relaxed from this path's end, and may not be in its lowest form.", "eV": {"r²SCAN+rVV10": 0.81, "CCSD(T) on a cluster": 0.83, "HSE06-D3(BJ)": 0.94, "rev-vdW-DF2": 0.55, "RPBE": -0.78, "ωB97M-V": 0.73}, "agreement": "The slab's 4 methods with dispersion agree on the sign, and span 0.39 eV, or 48% of r²SCAN+rVV10's value. RPBE, without dispersion, has the opposite sign to r²SCAN+rVV10.", "zero_point_term_to_add_eV": {"r²SCAN+rVV10": -0.06}}, {"quantity": "reaction energy before anything leaves", "definition": "The energy of the path's end less that of the surface before the step.", "eV": {"r²SCAN+rVV10": 0.65, "CCSD(T) on a cluster": 0.73, "HSE06-D3(BJ)": 0.62, "rev-vdW-DF2": 0.42, "RPBE": -0.02, "ωB97M-V": 0.57}, "agreement": "The slab's 4 methods with dispersion agree on the sign, and span 0.23 eV, or 35% of r²SCAN+rVV10's value.", "zero_point_term_to_add_eV": {"r²SCAN+rVV10": -0.03}}, {"quantity": "desorption energy of what leaves", "definition": "The energy of the products apart less that of the path's end. It includes the surface's relaxation afterwards, and no barrier to it was searched for.", "eV": {"r²SCAN+rVV10": 0.16, "CCSD(T) on a cluster": 0.1, "HSE06-D3(BJ)": 0.31, "rev-vdW-DF2": 0.14, "RPBE": -0.76, "ωB97M-V": 0.16}, "agreement": "The slab's 4 methods with dispersion agree on the sign, and span 0.17 eV, or 106% of r²SCAN+rVV10's value. RPBE, without dispersion, has the opposite sign to r²SCAN+rVV10.", "zero_point_term_to_add_eV": {"r²SCAN+rVV10": -0.03}}], "rate_constants": {"about": "log₁₀ of rates in s⁻¹ over one saddle at one site, by harmonic transition-state theory. Each takes its method's energies, and r²SCAN+rVV10's quantum vibrations of the atoms that the zero-point terms cover, with those under 50 cm⁻¹ raised to that. The spread is that of the methods with dispersion. It isn't the whole error, since tunnelling, other paths, anharmonic motion and the other atoms' entropy are left out. None is given where a barrier is too low for the theory, or from a molecule that the method binds by under 3kT. They haven't been checked against measurements, and aren't rates of growth or etching.", "tables": [{"of": "From the surface before the step over the saddle.", "rates": [{"celsius": 25, "log10_per_second": {"r²SCAN+rVV10": -2.2, "CCSD(T) on a cluster": -5.4, "HSE06-D3(BJ)": -2.1, "rev-vdW-DF2": 1.0, "RPBE": 1.8, "ωB97M-V": -2.7}, "spread_in_decades": 6.4}, {"celsius": 250, "log10_per_second": {"r²SCAN+rVV10": 4.3, "CCSD(T) on a cluster": 2.5, "HSE06-D3(BJ)": 4.4, "rev-vdW-DF2": 6.2, "RPBE": 6.6, "ωB97M-V": 4.0}, "spread_in_decades": 3.7}, {"celsius": 600, "log10_per_second": {"r²SCAN+rVV10": 7.8, "CCSD(T) on a cluster": 6.7, "HSE06-D3(BJ)": 7.8, "rev-vdW-DF2": 8.9, "RPBE": 9.2, "ωB97M-V": 7.6}, "spread_in_decades": 2.2}]}, {"of": "Backwards from the path's end over the saddle.", "rates": [{"celsius": 25, "log10_per_second": {"r²SCAN+rVV10": 7.2, "CCSD(T) on a cluster": null, "HSE06-D3(BJ)": 6.7, "rev-vdW-DF2": 6.4, "RPBE": null, "ωB97M-V": 5.3}}, {"celsius": 250, "log10_per_second": {"r²SCAN+rVV10": null, "CCSD(T) on a cluster": null, "HSE06-D3(BJ)": 8.8, "rev-vdW-DF2": null, "RPBE": null, "ωB97M-V": null}}, {"celsius": 600, "log10_per_second": {"r²SCAN+rVV10": null, "CCSD(T) on a cluster": null, "HSE06-D3(BJ)": 9.8, "rev-vdW-DF2": null, "RPBE": null, "ωB97M-V": null}}]}]}, "notes": ["A separate search over sites and conformers found no product of this equation alone that lies more than 0.05 eV below this path's."], "states": {"about": "All of these are r²SCAN+rVV10's, unless a key names another method. An atom's number is its place in the cell, and a bonded neighbour is any atom within about 1.3 times the sum of the covalent radii, which at a saddle can be a mere contact. Energies count from the surface before the step, with any arriving gas far away. An imaginary wavenumber is from DFT's curvature along a direction that the optimiser's model gave, so its size is a lower limit. Bader's charges are left out where their basins were doubtful, and on a slab with covalent bonds between like atoms, where their signs can mislead. Löwdin's are on another scale, and are too positive by the electrons that their orbitals miss, as their mean shows. A slab's gap and edges are those of the whole thin slab at its k-points, surface states and underside included, so they aren't the material's own. Those points omit Γ, so they can overstate even the slab's gap, and serve only to compare states. Where a molecule has no bound empty level, its LUMO is a state of its box. The dipole is the whole cell's, and is positive where its positive end is on top.", "in_order": [{"state": "the surface before the step", "is": "a minimum", "energy_eV": 0.0, "lengths_Å": {"Si41–Cl83": 4.38, "Si49–Cl83": 2.07, "Si49–Si41": 2.48}, "bonded_neighbours_Å": {"Si41": "Si50 2.38, Si37 2.43, Si34 2.46, Si49 2.48", "Si49": "Cl73 2.06, Cl81 2.07, Cl83 2.07, Si41 2.48", "Cl83": "Si49 2.07"}, "loewdin_charges_e": {"Si41": 0.02, "Si49": 0.86, "Cl83": -0.2, "mean of all atoms": 0.05}, "gap_eV": {"r²SCAN+rVV10": 1.65, "HSE06-D3(BJ)": 2.11}, "band_edges_from_the_vacuum_eV": {"r²SCAN+rVV10": {"highest_filled": -6.33, "lowest_empty": -4.67}, "HSE06-D3(BJ)": {"highest_filled": -6.66, "lowest_empty": -4.55}}, "dipole_e_Å": -0.72}, {"state": "the path's start", "is": "a minimum", "energy_eV": 0.0, "lengths_Å": {"Si41–Cl83": 3.21, "Si49–Cl83": 2.06, "Si49–Si41": 2.48}}, {"state": "the saddle", "is": "a saddle", "energy_eV": 0.91, "lengths_Å": {"Si41–Cl83": 2.2, "Si49–Cl83": 3.07, "Si49–Si41": 2.88}, "angles_deg": {"Si49–Cl83–Si41": 64, "Si49–Si41–Cl83": 73}, "imaginary_wavenumber_per_cm": 59, "bonded_neighbours_Å": {"Si41": "Cl83 2.20, Si50 2.33, Si34 2.46, Si37 2.51, Si49 2.88", "Si49": "Cl73 2.06, Cl81 2.07, Cl82 2.39, Si41 2.88", "Cl83": "Si41 2.20"}, "loewdin_charges_e": {"Si41": 0.31, "Si49": 0.63, "Cl83": -0.25, "mean of all atoms": 0.04}, "gap_eV": {"r²SCAN+rVV10": 1.54, "HSE06-D3(BJ)": 1.96}, "dipole_e_Å": -0.62}, {"state": "the path's end", "is": "a minimum", "energy_eV": 0.65, "lengths_Å": {"Si41–Cl83": 2.13, "Si49–Cl83": 3.51, "Si49–Si41": 4.07}, "bonded_neighbours_Å": {"Si41": "Cl83 2.13, Si50 2.35, Si34 2.37, Si37 2.47", "Si49": "Cl81 2.08, Cl73 2.09, Cl82 2.72", "Cl83": "Si41 2.13"}, "loewdin_charges_e": {"Si41": 0.36, "Si49": 0.49, "Cl83": -0.2, "mean of all atoms": 0.04}, "gap_eV": {"r²SCAN+rVV10": 1.53, "HSE06-D3(BJ)": 1.97}, "dipole_e_Å": -0.86}, {"state": "the surface after the step", "is": "a minimum", "lengths_Å": {"Si41–Cl83": 2.12}, "bonded_neighbours_Å": {"Si41": "Cl83 2.12, Si50 2.35, Si34 2.37, Si37 2.47", "Cl83": "Si41 2.12"}, "loewdin_charges_e": {"Si41": 0.35, "Cl83": -0.2, "mean of all atoms": 0.04}, "gap_eV": {"r²SCAN+rVV10": 1.55, "HSE06-D3(BJ)": 2.01}, "band_edges_from_the_vacuum_eV": {"r²SCAN+rVV10": {"highest_filled": -6.23, "lowest_empty": -4.68}, "HSE06-D3(BJ)": {"highest_filled": -6.57, "lowest_empty": -4.55}}, "dipole_e_Å": -0.68}, {"state": "the leaving gas", "is": "a molecule of SiCl₂", "bonded_neighbours_Å": {"Si49": "Cl81 2.08, Cl73 2.08"}, "loewdin_charges_e": {"Si49": 0.6, "mean of all atoms": 0.06}, "homo_lumo_gap_eV": {"r²SCAN+rVV10": 3.3, "HSE06-D3(BJ)": 4.12}}]}, "structures": {"about": "Positions in Å of the reacting groups and the atoms that hold them, with the vacuum along +z. The minima and saddles are r²SCAN+rVV10's. The slab is periodic in its plane, so two bonded atoms may be printed a cell apart.", "the path's start": "Si34 2.79 8.09 12.64; Si37 5.37 5.47 12.47; Si41 4.25 6.81 14.16; Si49 3.64 6.35 16.51; Si50 6.26 7.76 15.00; Cl73 2.27 5.56 17.85; Cl81 5.39 5.76 17.44; Cl82 3.65 3.56 15.87; Cl83 3.24 8.35 16.79", "the saddle": "Si34 2.82 8.12 12.50; Si37 5.31 5.47 12.51; Si41 4.25 7.03 14.17; Si49 4.46 5.63 16.68; Si50 6.31 7.69 15.04; Cl73 2.93 5.97 18.02; Cl81 5.95 4.92 17.92; Cl82 3.75 3.40 16.17; Cl83 3.19 8.24 15.67", "the path's end": "Si34 2.78 8.23 12.38; Si37 5.28 5.47 12.48; Si41 4.25 7.19 13.93; Si49 5.05 5.56 17.57; Si50 6.25 7.74 15.04; Cl73 3.22 5.98 18.50; Cl81 6.09 4.75 19.19; Cl82 4.08 3.19 16.67; Cl83 3.15 7.80 15.64"}, "notes_on_the_results": {"doubts": ["The layer is crowded, with a Cl of the reacting atom 3.04 Å from another atom's, and the energies include that strain or its relief."]}, "run_times": ["search for the lowest product with the learned potential PET-MAD and D3(BJ), 3 runs (82 to 84 atoms): 233 to 250 s each on 16 vCPUs (AMD EPYC).", "r²SCAN+rVV10 relaxation, with the learned potential PET-MAD choosing the steps, 10 runs (80 to 84 atoms): 18 to 69 s each on 16 vCPUs (AMD EPYC, Intel Xeon).", "r²SCAN+rVV10 single point, with a search for lower electronic states, 13 runs (80 to 84 atoms): 49 to 132 s each on 16 vCPUs (AMD EPYC, Intel Xeon, Intel Xeon 6975P-C).", "r²SCAN+rVV10 relaxation of a molecule in the DFT code, with the learned potential PET-MAD choosing the steps, 2 runs (2 to 3 atoms): 10 to 19 s each on 8 vCPUs (AMD EPYC).", "r²SCAN+rVV10 single point of a molecule in the DFT code, with a search for lower electronic states, 2 runs (2 to 3 atoms): 13 to 40 s each on 8 vCPUs (AMD EPYC).", "relaxations with the learned potential PET-MAD and D3(BJ) (84 atoms): 289 s on 8 vCPUs (AMD EPYC).", "search for the step's paths with the learned potential PET-MAD and D3(BJ) (84 atoms): 3,338 s on 16 vCPUs (AMD EPYC).", "starts for a second search with the learned potential PET-MAD and D3(BJ) (84 atoms): 239 s on 8 vCPUs (AMD EPYC).", "searches for saddles and their ends with a learned potential, and not DFT (84 atoms): 87 s on one shared H100.", "single points on a second search's paths with the learned potential PET-MAD and D3(BJ) (84 atoms): 51 s on 4 vCPUs (AMD EPYC).", "r²SCAN+rVV10 search for saddles and their ends in the DFT code, with the learned potential PET-MAD choosing the steps (84 atoms): 1,940 s on 16 vCPUs (AMD EPYC).", "first guesses at the step's saddles with the learned potential PET-MAD and D3(BJ) (84 atoms): 200 s on 16 vCPUs (Intel Xeon).", "relaxations with a learned potential, and not DFT (81 atoms): 7 s on one shared H100.", "checks of the proposed structures with the learned potential PET-MAD and D3(BJ) (84 atoms): 22 s on 8 vCPUs (AMD EPYC).", "rev-vdW-DF2 single point of a molecule in the DFT code, with a search for lower electronic states (3 atoms): 22 s on 8 vCPUs (AMD EPYC).", "RPBE single point of a molecule in the DFT code, with a search for lower electronic states (3 atoms): 14 s on 8 vCPUs (AMD EPYC).", "HSE06-D3(BJ) single point of a molecule in the DFT code, with a search for lower electronic states (3 atoms): 22 s on 8 vCPUs (AMD EPYC).", "ωB97M-V single point of a molecule in the DFT code, with a search for lower electronic states (3 atoms): 43 s on 8 vCPUs (AMD EPYC).", "rev-vdW-DF2 single point, with a search for lower electronic states (84 atoms): 34 s on 16 vCPUs (AMD EPYC).", "RPBE single point, with a search for lower electronic states (84 atoms): 31 s on 16 vCPUs (AMD EPYC).", "HSE06-D3(BJ) single point, with a search for lower electronic states (84 atoms): 16 s on one H100.", "ωB97M-V single point, with a search for lower electronic states (84 atoms): 33 s on one H200.", "rev-vdW-DF2 single points on 3 structures in the DFT code, with a search for lower electronic states (84 atoms): 166 s on 16 vCPUs (AMD EPYC).", "RPBE single points on 3 structures in the DFT code, with a search for lower electronic states (84 atoms): 139 s on 16 vCPUs (AMD EPYC).", "HSE06-D3(BJ) single points on 3 structures in the DFT code, with a search for lower electronic states (84 atoms): 51 s on one H200.", "ωB97M-V single points on 3 structures in the DFT code, with a search for lower electronic states (84 atoms): 102 s on one H200.", "r²SCAN+rVV10 force constants by finite differences in the DFT code, 4 runs (81 to 84 atoms): 303 to 398 s each on 16 vCPUs (AMD EPYC, Intel Xeon).", "r²SCAN+rVV10 force constants by finite differences in the DFT code (3 atoms): 57 s on 8 vCPUs (AMD EPYC).", "single points of a molecule or a capped cluster in HSE06-D3(BJ), ωB97M-V, r²SCAN+rVV10, in a triple-zeta basis, in the DFT code, 5 runs (3 to 24 atoms): 8 to 55 s each on 8 vCPUs (AMD EPYC).", "CCSD(T) of a molecule or a capped cluster in a triple-zeta basis, with MP2 in a quadruple-zeta one, in the DFT code, 4 runs (21 to 24 atoms): 76 to 247 s each on 32 vCPUs (AMD EPYC).", "CCSD(T) of a molecule or a capped cluster in a triple-zeta basis, with MP2 in a quadruple-zeta one, in the DFT code (3 atoms): 10 s on 8 vCPUs (AMD EPYC)."]}